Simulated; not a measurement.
{"formula": "Cu3MnS4", "space_group": "I-42m", "property": "band gap", "method": {"name": "HSE06, without phonons or spin–orbit coupling", "program": "dft", "known_error": "In our tests HSE06 and r²SCAN disagreed on which magnets are half-metals, as on Co₂MnSi and Co₂FeSi, and we have no test of one spin's gap against measurement."}, "notes": ["HSE06 exaggerates a metal's splitting of the spins, and can make a half-metal of one that really has no such gap, or no moments.", "The calculation keeps the crystal's symmetry, so it could miss a gap that needs orbitals or charges to order, or atoms to pair.", "The remaining notes are on the crystal's structure and ground state.", "Without a U, r²SCAN can turn an insulating sulfide or selenide with moments into a metal, as r²SCAN did GaV₄S₈ in our tests, though most such metals had no gap in HSE06 either.", "r²SCAN can give a metal moments that are too large, or that the real one lacks, and can choose the wrong order."], "caution": "The crystal's structure or ground state is in some doubt; see the notes after the results.", "values": {"band_gap_eV": 0.0, "gap_of_one_spin_eV": 3.49}, "structure": {"cell": {"a": 5.235, "c": 10.406}, "sites": [["Cu", "2a", 0, 0, 0], ["Cu", "4d", 0, 0.5, 0.25], ["Mn", "2b", 0, 0, 0.5], ["S", "8i", 0.2496, 0.2496, 0.3748]], "relaxed_in": "r²SCAN", "starting_structure": "a calculated one from the Alexandria database"}, "ground_state": {"method": "r²SCAN", "program": "dft", "energy_above_hull_meV_per_atom": 15, "band_gap_eV": 0.0, "magnetic_order": "ferrimagnetic"}, "notes_on_the_results": {"notes": ["It is a half-metal in HSE06: the minority spin has a gap of 3.49 eV, with the Fermi level about 0.5 eV above the gap's lower edge.", "In r²SCAN it is a half-metal too.", "The remaining notes are on the crystal's structure and ground state.", "Learned potentials relaxed some other structures of this formula and put them higher, and DFT didn't calculate them, so one may still be lower."]}, "run_times": {"this_property": ["HSE06 single point with band energies, 2 runs (8 atoms, 5×5×5 k-mesh, bands at 12 k-points, spin-polarised): 48 to 61 s each on 16 vCPUs (AMD EPYC).", "PBEsol+U single point, 2 runs (8 atoms, 16 k-points, spin-polarised): 7 s each on 4 vCPUs (AMD EPYC).", "PBEsol+U search for the lowest filling of the orbitals (8 atoms, 16 k-points, spin-polarised, light settings): 5 s on 4 vCPUs (AMD EPYC).", "Together these used 30 vCPU-minutes."]}}